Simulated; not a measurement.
{"formula": "MnCoNiIn", "space_group": "F-43m", "property": "magnetic moments under pressure", "method": {"name": "r²SCAN, from cells of slightly less and more volume with the shape and atoms relaxed, at 0 K", "program": "dft", "known_error": "In our tests of r²SCAN on three strongly magnetic metals, the net moment's fall with pressure was within 12% of the measured one in two of them, but three times too small in YFe₂, and in 29 crystals whose d ln m/d ln V was 1 or more, another meta-GGA found no magnetic order in half, and typically differed by a factor of two in the rest."}, "notes": ["The remaining notes are on the crystal's structure and ground state.", "r²SCAN puts the magnetic metals Cr, Fe and Co too low in energy beside many of their compounds, so one that has been made can seem unstable, most of all where that element is among its competing phases.", "r²SCAN can give a metal moments that are too large, or that the real one lacks, and can choose the wrong order."], "structure": {"cell": {"a": 6.009}, "sites": [["Mn", "4a", 0, 0, 0], ["Co", "4c", 0.25, 0.25, 0.25], ["Ni", "4d", 0.75, 0.75, 0.75], ["In", "4b", 0.5, 0.5, 0.5]], "relaxed_in": "r²SCAN", "starting_structure": "a calculated one from the Open Quantum Materials Database"}, "values": {"log_moment_slope_with_log_volume": 0.47, "hydrostatic_bulk_modulus_GPa": 144}, "ground_state": {"method": "r²SCAN", "program": "dft", "energy_above_hull_meV_per_atom": 62, "magnetic_order": "ferromagnetic"}, "notes_on_the_results": {"notes": ["With 2% less and more volume (steps of 0.02 in ln V), and the shape and atoms relaxed, in the same magnetic order, the pressure changes by +3.03 and −2.73 GPa, which is a bulk modulus of 144 GPa.", "The integral of the spin density's size, which is 1.53 μB per atom, changes by −0.92% when squeezed and by +0.94% when stretched, so d ln m/d ln V is 0.47. The net moment changes by −0.037 and +0.040 μB per formula unit."]}, "run_times": {"this_property": ["r²SCAN relaxation in a fixed cell, 3 runs (4 atoms, 16×16×16 k-mesh, spin-polarised, 1 step): 8 to 11 s each on 16 vCPUs (Intel Xeon), summing to 30 s."]}}